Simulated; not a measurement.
{"formula": "La2PtZn7", "space_group": "P-4m2", "property": "orbital make-up of the electronic states", "method": {"name": "r²SCAN, with Löwdin's projections of the states", "program": "our DFT code", "known_error": "In our tests on 61 crystals, our DFT code and VASP agreed within 0.05 eV on a centre and 1 point on a share nine times in ten, but another choice of orbitals often changes a share by 10 to 60% of itself, and typically moves a centre by 0.1 eV, or by 0.3 for an early metal's d and 0.7 for a metal's p."}, "notes": ["Our DFT code projects the states on free atoms' orbitals, made orthogonal by Löwdin's method, and our own script averages over energy, so counts and shares are approximate.", "A shell's centre is the mean energy of the middle 80% of its filled states, over all its element's atoms, and its marks are the means around their 10% and 90% points. Its count includes its share of the bonds, so a formally empty shell has one too.", "In our tests against measurement (in arXiv:1505.05245 and arXiv:2007.11150), r²SCAN put the d states of Zn and Cd 1.6 to 3.2 eV too high.", "Energies are from the Fermi level, and states are counted down to −12 eV, or −17 for La 5d and Zn 3d. A shell may have gaps between its marks, so its centre is a mean and needn't be a level. Weight in a distant band can pull a mark far out, and the centre too.", "Densities of states are of both spins, and are converged to about 5%, except beside narrow peaks and in dips. Those at the Fermi level are averaged over about 0.1 eV, so beside a steep edge they take in its tail.", "The d shell of La is wide enough to take in part of the neighbours' states, so its weight in the filled states and at the Fermi level can be too high.", "The f shell of La is empty in the free atom, so its count is mixed in from other states, and its weight in the filled states and at the Fermi level depends much on the projection.", "These states are calculated without spin–orbit coupling, which would split Pt 5d."], "caution": "Some of these results are doubtful; see the notes after them.", "values": {"filled_shells": {"La 5d": {"electrons_per_atom": 2.7, "centre_eV": -2.08, "lower_mark_eV": -6.2, "upper_mark_eV": -0.2}, "La 4f": {"electrons_per_atom": 0.2, "centre_eV": -1.56, "lower_mark_eV": -5.0, "upper_mark_eV": -0.2}, "Pt 5d": {"electrons_per_atom": 9.2, "centre_eV": -3.27, "lower_mark_eV": -5.1, "upper_mark_eV": -1.9}, "Zn 3d": {"electrons_per_atom": 10.0, "centre_eV": -7.34, "lower_mark_eV": -7.8, "upper_mark_eV": -6.8}}, "states_at_the_fermi_level_per_eV_per_atom": 0.61, "mean_states_per_eV_per_atom_in_ranges_from_the_fermi_level": {"−1.5 to 0 eV": 0.51, "−0.3 to 0 eV": 0.61, "0 to 0.3 eV": 0.67, "0 to 1.5 eV": 0.45}, "shares_at_the_fermi_level_percent": {"La 5d": 48, "Pt 5d": 4, "La 4f": 4, "Zn 3d": 1, "the rest": 43}, "states_at_the_fermi_level_per_eV_per_atom_of_its_element": {"La 5d": 1.45, "La 4f": 0.11, "Pt 5d": 0.24, "Zn 3d": 0.011}}, "structure": {"cell": {"a": 4.378, "c": 10.083}, "sites": [["La", "2g", 0, 0.5, 0.2425], ["Pt", "1a", 0, 0, 0], ["Zn", "1b", 0.5, 0.5, 0], ["Zn", "1c", 0.5, 0.5, 0.5], ["Zn", "1d", 0, 0, 0.5], ["Zn", "2g", 0, 0.5, 0.6272], ["Zn", "2g", 0, 0.5, 0.8723]], "relaxed_in": "r²SCAN", "starting_structure": "a calculated one from the Alexandria database"}, "ground_state": {"method": "r²SCAN", "program": "our DFT code", "energy_above_hull_meV_per_atom": 50, "magnetic_order": "none"}, "notes_on_the_results": {"notes": ["Within 1.5 eV of the Fermi level the density of states, per eV and atom and averaged over about 0.1 eV, is highest (0.71) at +0.20 eV. It stays above half of that from −1.38 to +1.38 eV. Within 1.5 eV of the Fermi level it is lowest (0.25) at the lower end of that range.", "The rest of the states lies in shells that aren't named, such as most elements' outer s, or in no orbital, as between the atoms. At the Fermi level it is so large that the named shells are a poor description. Most metals' empty p shells aren't projected on, so their neighbours' counts and shares take in part of that weight."]}, "run_times": {"this_property": ["Our DFT code, r²SCAN single point with density of states (10 atoms, 256 k-points, 1,575-point k-mesh for the density of states): 23 s on 16 vCPUs (AMD EPYC)."]}}